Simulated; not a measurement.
{"step": "CCC* → C2* + C*", "face": "tetragonal WSi₂(112)", "about": "Part of a survey of atoms and small clusters of C, B, Si and P, some with N or O, which a precursor or co-reactant might leave in the thermal atomic layer deposition of WSi2 on itself. The slab was cut from the crystal at rev-vdW-DF2's lattice (a = 3.226, c = 7.858 Å), and is 8.4 Å thick, with its lowest 57% of atoms held and Si outermost. In rev-vdW-DF2 it had the lowest surface energy of 19 endings of 9 low-index faces that aren't polar, each in its smallest cell, at chemical potentials midway between those of the film's equilibria with its two neighbouring solids. In rev-vdW-DF2's tests of this slab with Cl, CO and an adatom, a finer k-mesh than the energies' moved an energy of adsorption by up to 0.005 eV (0.3%), a wider cell (where the site was the same) by 0.04 eV (2.4%), and more held layers by 0.09 eV (5.5%), where the percentages are of those energies' mean size. Its outer atoms shift off their symmetric places, in patterns that lie within 0.02 eV a cell of one another. The film is taken to be this form of the crystal, though it may grow in another, or be amorphous.", "method": "Plane-wave PAW DFT in our DFT code. rev-vdW-DF2 made the structures and vibrations, from starts that learned potentials proposed, and r²SCAN+rVV10, optB88-vdW and RPBE are single points on those structures. optB88-vdW is close kin to rev-vdW-DF2, so their agreement shows little, and RPBE has no dispersion, so it binds large fragments too weakly. A star marks what is adsorbed. Each fragment is alone in its cell on a clean face, where a film that grows is crowded and rough. Energies are electronic, with no zero-point energy unless they say so. The slab is W24Si60, with its lowest 48 atoms held, in a cell of 1.24 nm² by 22.5 Å, with a dipole correction. Its k-mesh is 2×2 shifted for structures and 3×3 for energies, which are extrapolated from a Gaussian smearing of 0.2 eV. Each energy had a search for lower electronic states. rev-vdW-DF2's also tested for a magnet, and the other methods have spin only where it found one. Wavenumbers are with the slab held still, so by the reduced mass the stretch of a bond to one of its atoms is too low, by up to about half where that atom is much the lighter. Reactants and products are each at their lowest found, and apart, from runs that aren't among those timed here. Atoms count as bonded within 1.22 times the sum of their covalent radii plus 0.1 Å, and hollows of different stacking aren't told apart.", "search": "The learned potential PET-MAD began 18 scans and 40 guesses with the bonds half made, and refined the lowest, which it also tried at 24 other places. Another learned potential climbed from 32 copies of the lowest tops. DFT tried 4 of the lowest paths, and a lower one may exist. Moves between sites and conformers are taken to be faster than the step. One calculator jumped between all these structures, which is the likely cause of any warning on its trajectory's energy.", "known_errors": ["Against 15 barriers of small molecules on Ru, Rh, Ir and NiAl, derived from measurements (three are those of functionals that match molecular beams, one of them RPBE), the mean absolute error was 0.41 eV (46% of the mean size) in rev-vdW-DF2, 0.50 (55%) in r²SCAN+rVV10, 0.35 (39%) in optB88-vdW and 0.16 (18%) in RPBE. On average rev-vdW-DF2 put the 7 from the gas 0.56 eV (77%) too low, the 5 splittings on the surface 0.29 eV (31%) too low and the 3 recombinations 0.28 eV (22%) too high. In rev-vdW-DF2, 29 differences between them of over 0.2 eV (0.87 on average) were 58% off, and 86% had the right sign. So rev-vdW-DF2 missed our pass mark (0.2 eV and 25%, with differences under 50% off and 85% right in sign). RPBE met it. Trends between faces are barely tested. No measured case had a halogen, a precursor or a large ligand, or was on Mo or a silicide.", "No measured case had B, Si, P, a bare cluster or a C–C scission, and the error in an energy of formation grows with each atom.", "A random 162 steps were searched again on PET-MAD alone, about three times as hard and from another seed. In rev-vdW-DF2 its top was over 0.1 eV lower (about 14% of a typical barrier) in 24, and that much higher in 11. Only 10 of the lower ones were converged saddles that lead to the products, and those were at most 0.5 eV lower.", "As a test of the program alone, VASP made r²SCAN+rVV10 single points on the same structures for 1099 steps of smaller fragments without spin. Its barriers differed from our DFT code's by a mean 0.004 eV (0.6% of their mean size), and by at most 0.03."], "outcome": "The top is a saddle that was converged on DFT's forces, with a negative curvature along its mode. DFT relaxations from its two sides gave the structures before and after it. Those could stop at 0.05 eV/Å, so either may be a shelf and no true minimum.", "top_above_the_reactants_eV": {"rev-vdW-DF2": 1.93, "r²SCAN+rVV10": 2.1, "optB88-vdW": 1.94, "RPBE": 1.98, "range": "0.17 eV, 9% of their mean size (0.17 eV without RPBE)"}, "reaction_energy_eV": {"rev-vdW-DF2": 0.92, "r²SCAN+rVV10": 1.1, "optB88-vdW": 0.91, "RPBE": 0.94, "range": "0.19 eV, 20% of their mean size (0.19 eV without RPBE)", "signs": "agree"}, "rates": {"about": "By transition-state theory, at kT/h over the highest in free energy of the top and the two sides, with no tunnelling, diffusion or count of equivalent paths. Where two fragments meet, a constant is per site, and is to be multiplied by both coverages. The adsorbate's atoms vibrate harmonically on a rigid slab, with imaginary modes and those under 50 cm⁻¹ raised to that, which understates the entropy of what is loosely bound.", "°C": [200, 300, 400], "forward": {"rev-vdW-DF2_zero_point_change_to_the_top_eV": -0.08, "rev-vdW-DF2_prefactor_over_the_top_at_300_°C_per_s": "8.3e+12", "log10_rate_constant_per_s": {"rev-vdW-DF2": [-6.8, -3.3, -0.8], "r²SCAN+rVV10": [-8.6, -4.8, -2.1], "optB88-vdW": [-6.9, -3.4, -0.9], "RPBE": [-7.3, -3.8, -1.2], "range": [1.8, 1.5, 1.3], "range_without_RPBE": [1.8, 1.5, 1.3]}}, "backward": {"rev-vdW-DF2_zero_point_change_to_the_top_eV": -0.03, "rev-vdW-DF2_prefactor_over_the_top_at_300_°C_per_s": "1.2e+13", "log10_rate_constant_per_s": {"rev-vdW-DF2": [2.6, 4.5, 5.8], "r²SCAN+rVV10": [2.7, 4.6, 5.9], "optB88-vdW": [2.4, 4.3, 5.7], "RPBE": [2.3, 4.2, 5.6], "range": [0.4, 0.4, 0.3], "range_without_RPBE": [0.3, 0.3, 0.2]}}}, "in_rev-vdW-DF2": {"apart": {"CCC*": "C to 2 Si and 1 W; C to 1 W; C to 1 Si and 1 W", "C*": "C to 2 Si and 1 W", "C2*": "C to 1 Si and 1 W; C to 2 Si and 1 W"}, "along_the_path": {"before": {"eV_against_the_top_on_the_structures_mesh": -1.03, "parting_C1–C2_Å": 1.5, "bonded": "C to 2 Si and 1 W (×2); C to 1 Si and 1 W"}, "top": {"eV_against_the_top_on_the_structures_mesh": 0.0, "parting_C1–C2_Å": 2.17, "bonded": "C to 2 Si and 1 W; C to 1 Si and 1 W (×2)"}, "after": {"eV_against_the_top_on_the_structures_mesh": -0.23, "parting_C1–C2_Å": 2.84, "bonded": "C to 2 Si and 1 W; C to 1 Si and 1 W (×2)"}}, "at_the_top": {"bonds_to_the_slab_Å": {"C1–Si(s)": [1.79, 1.84], "C1–W(s)": [2.27], "C2–Si(s)": [1.85], "C2–W(s)": [2.32], "C3–Si(s)": [1.86], "C3–W(s)": [2.44]}, "own_bonds_Å": {"C2–C3": 1.32}, "bader_charge_e": -3.53, "bader_charges_e": {"C1": -1.83, "C2": -0.85, "C3": -0.86}, "work_function_eV": {"clean": 4.63, "with_it": 4.79}, "d_band_centre_of_the_bonded_atoms_when_clean_eV": -0.31, "largest_move_of_a_slab_atom_Å": 0.36, "wavenumbers_cm-1": "336i 236 333 412 441 476 572 785 1511", "structure_Å": "C1 0.00 0.00 0.56; C2 -2.10 -0.40 0.94; C3 -2.62 0.80 0.74; W(s) -1.39 0.03 -1.22; Si(s) 1.13 -1.00 -0.39; Si(s) 0.19 1.78 0.13; Si(s) -2.59 -1.92 0.02; Si(s) -2.24 2.34 -0.22"}}, "doubts": ["Some of these results are doubtful; see the notes after them."], "notes_on_the_results": {"doubts": ["CCC* moves distant atoms of the slab by up to 0.5 Å, so its energy may include a change of the face itself.", "C* moves distant atoms of the slab by up to 0.41 Å, so its energy may include a change of the face itself."]}, "run_times": ["a search for a fragment's poses with the learned potential PET-MAD (87 atoms): 456 s on 16 vCPUs (AMD EPYC).", "a search for a step's saddles with the learned potential PET-MAD (87 atoms): 807 s on 16 vCPUs (AMD EPYC).", "rev-vdW-DF2 search for a saddle and its ends in our DFT code, with the learned potential PET-MAD choosing the steps, 2 runs (87 atoms): 383 to 480 s each on 16 vCPUs (AMD EPYC, Intel Xeon).", "rev-vdW-DF2 relaxation of a slab in our DFT code (84 atoms): 26 s on 16 vCPUs (AMD EPYC).", "rev-vdW-DF2 single point on a slab in our DFT code, with a search for lower electronic states, 3 runs (84 to 87 atoms): 18 to 300 s each on 16 vCPUs (AMD EPYC).", "r²SCAN+rVV10 single point on a slab in our DFT code, with a search for lower electronic states, 2 runs (84 to 87 atoms): 68 to 214 s each on 16 vCPUs (AMD EPYC, Intel Xeon).", "optB88-vdW single point on a slab in our DFT code, with a search for lower electronic states, 2 runs (84 to 87 atoms): 23 to 44 s each on 16 vCPUs (AMD EPYC, Intel Xeon).", "RPBE single point on a slab in our DFT code, with a search for lower electronic states, 2 runs (84 to 87 atoms): 18 to 25 s each on 16 vCPUs (AMD EPYC).", "searches for saddles and their ends with a learned potential, and not DFT (87 atoms): 12 s on one shared H100.", "rev-vdW-DF2 force constants of an adsorbate by finite differences in our DFT code (87 atoms): 486 s on 16 vCPUs (Intel Xeon)."]}